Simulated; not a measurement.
{"formula": "CaSe", "space_group": "Fm-3m", "property": "an error bar on a formation energy", "method": {"name": "BEEF-vdW's ensemble, starting from the crystal as relaxed in r²SCAN+rVV10", "program": "VASP 6.6.1", "settings": {"compare": "elements"}, "run_in": "BEEF-vdW", "as_run": ["Energies in BEEF-vdW, by VASP. Each spread is one standard deviation over its ensemble of functionals, with the structures and densities held.", "The crystal was relaxed again in BEEF-vdW, and its volume grew by 4.6%."], "by_quantity": ["formation energy: BEEF-vdW, with its ensemble's spread"], "in_general": "The crystal, its elements and competing phases are relaxed in BEEF-vdW, a trained functional with an ensemble of variants (Wellendorff et al., 2012). Of our 124 nonmagnetic compounds, 65% had a measured enthalpy within one spread. BEEF-vdW's formation enthalpies were 0.18 eV per atom too shallow for insulators, 0.12 for carbides, nitrides and borides, and about right for intermetallics. The spread misses errors that all variants share, as in NiO. VASP gives the energies, their parts, forces and stresses, and ASE makes the ensemble's members from the parts. Our own scripts step the structures to their minima, take differences between phases, and work out the members' spread and shares."}, "notes": ["Energies in BEEF-vdW, by VASP. Each spread is one standard deviation over its ensemble of functionals, with the structures and densities held.", "It wasn't set against any competing phase."], "structure": {"cell": {"a": 5.909}, "sites": [["Ca", "4a", 0, 0, 0], ["Se", "4b", 0.5, 0.5, 0.5]], "relaxed_in": "r²SCAN+rVV10", "starting_structure": "a measured one from the Crystallography Open Database"}, "values": {"formation_energy_in_BEEF-vdW_in_eV_per_atom": -2.079, "spread_of_the_formation_energy_over_BEEF-vdW's_ensemble_in_eV_per_atom": 0.196}, "notes_on_the_results": {"notes": ["The crystal was relaxed again in BEEF-vdW, and its volume grew by 4.6%.", "Formation energy: −2.079 eV per atom, with a spread of 0.196, from fcc Ca (space group Fm-3m) and trigonal Se (space group P3_121)."], "on_the_method": {"uncertainty_of_the_calculation": {"formation energy": "0.2 eV per atom"}}}, "run_times": {"this_calculation": ["VASP, BEEF-vdW single point, 2 runs (2 atoms): 7 s (5×5×5 k-mesh, light settings) and 12 s (7×7×7 k-mesh) on 16 vCPUs (AMD EPYC).", "The learned potential PET-OMat, finite-difference Hessian to precondition DFT's relaxation (2 atoms): 12 s on 4 vCPUs (AMD EPYC).", "VASP, BEEF-vdW relaxation (2 atoms, 5×5×5 k-mesh, 3 steps): 23 s on 16 vCPUs (AMD EPYC).", "VASP, BEEF-vdW single point with its error ensemble, 3 runs: from 13 s (2 atoms, 7×7×7 k-mesh) to 15 s (1 atom, 14×14×14 k-mesh) on 16 vCPUs, summing to 42 s.", "Together these used 23 vCPU-minutes."]}}